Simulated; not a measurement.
{"formula": "BaIrO3", "space_group": "C2/c", "property": "Mössbauer parameters", "of": {"nucleus": "193Ir"}, "method": {"name": "r²SCAN", "program": "dft", "known_error": "These runs use the DFT code's usual PAW data, as the ground state did."}, "notes": ["The hyperfine field rests on the calculated magnetic order, leaves out its orbital and dipolar parts, which can be as large, and isn't given as a value. It has hardly been tested at this nucleus, and may be several times off.", "Spin–orbit coupling is left out, which can move the gradients at and beside Ir. In our tests it moved some heavy elements' by next to nothing, and Bi's in Bi₂Se₃ by over half.", "The gradients are those of the magnetic state, whose order, uneven filling of the orbitals or slight distortion can give a site a gradient or an asymmetry that the structure's symmetry forbids.", "The gradient at Ir depends on how its open d shell is filled, which spin–orbit coupling, left out here, can change. In our tests on four salts of Fe with nearly degenerate d orbitals, the splittings were mostly 1.6 to 3 times too large.", "The remaining notes are on the crystal's structure and ground state.", "The measured crystal that matches it was made under high pressure, and may be only metastable at normal pressure.", "A real form can lie above another if it is made at high pressure or temperature. DFT can also misrank two forms, as r²SCAN puts rutile above anatase, and hcp Co above bcc.", "Without a U, r²SCAN can turn an insulating oxide or halide with moments into a metal.", "The magnetic orders were compared without spin–orbit coupling, which is strong on Ir, and can change which is lowest.", "r²SCAN can give a metal moments that are too large, or that the real one lacks, and can choose the wrong order."], "caution": "The crystal's structure or ground state is in some doubt; see the notes after the results.", "structure": {"cell": {"a": 5.759, "b": 9.905, "c": 14.414, "beta": 91.91}, "sites": [["Ba", "4e", 0, 0.0038, 0.25], ["Ba", "8f", 0.0097, 0.3336, 0.5937], ["Ir", "4a", 0, 0, 0], ["Ir", "8f", 0.0102, 0.3349, 0.1546], ["O", "4e", 0, 0.4858, 0.25], ["O", "8f", 0.0459, 0.1548, 0.0874], ["O", "8f", 0.2021, 0.0892, 0.9079], ["O", "8f", 0.2196, 0.4097, 0.4429], ["O", "8f", 0.2765, 0.2367, 0.7425]], "relaxed_in": "r²SCAN", "starting_structure": "a measured one from the Crystallography Open Database"}, "values": {"sites": {"Ir1": {"isomer_shift_mm_per_s": -1.1, "quadrupole_splitting_mm_per_s": 1.09, "Vzz_1e21_V_per_m2": 6.67, "asymmetry": 0.62, "Vzz_axis": "at 43° to its shortest bond (to O)", "contact_hyperfine_field_T": null}, "Ir2": {"isomer_shift_mm_per_s": -1.41, "quadrupole_splitting_mm_per_s": 0.55, "Vzz_1e21_V_per_m2": 3.48, "asymmetry": 0.44, "Vzz_axis": "towards a neighbouring O", "contact_hyperfine_field_T": null}}, "mean_isomer_shift_mm_per_s": -1.3}, "ground_state": {"method": "r²SCAN", "program": "dft", "energy_above_hull_meV_per_atom": 36, "magnetic_order": "ferromagnetic"}, "notes_on_the_results": {"notes": ["The parameters are for atoms at rest. Velocities are for the γ ray of 73 keV. The splitting has the sign of eQVzz, for the ground level's tabulated quadrupole moment Q of +751 mb (Stone, IAEA, INDC(NDS)-0833, 2021). A site's number counts its element's sites in the structure's order.", "At Ir1 the calculation gives a contact hyperfine field of −42.4 T, counted as positive along the crystal's net spin moment.", "At Ir2 the calculation gives a contact hyperfine field of −20.1 T, counted as positive along the crystal's net spin moment.", "By Löwdin's projections in the DFT code, Ir1's d orbitals hold 6.93 electrons, and dxy + dx²−y² − (dxz + dyz)/2 − dz² is +0.09, with z along the axis of Vzz; Ir2's d orbitals hold 7.13 electrons, and dxy + dx²−y² − (dxz + dyz)/2 − dz² is −0.01, with z along the axis of Vzz. These counts move charge from anions to cations, so they compare only between sites with like neighbours, and to about 0.03 electron. A positive imbalance makes Vzz more positive, but uneven p orbitals, which aren't counted, often outweigh it.", "The isomer shift is against Ir metal, from the density at the nucleus by a straight line that is fitted to the measured shifts of 7 sites. So few sites make the known error itself unsure, and five of them are complex ions, which we calculated in salts of our own choice.", "The remaining notes are on the crystal's structure and ground state.", "The crystal lies 36 meV per atom above another structure of this formula, one from our own calculations in space group Pnma."]}, "run_times": {"this_property": ["r²SCAN single point with electric field gradients (30 atoms, 252 k-points, spin-polarised): 73 s on 16 vCPUs (Intel Xeon).", "r²SCAN single point with electric field gradients on a coarser k-mesh as a check (30 atoms, 120 k-points, spin-polarised): 84 s on 16 vCPUs (Intel Xeon).", "r²SCAN single point (30 atoms, 256 k-points, spin-polarised): 92 s on 16 vCPUs (AMD EPYC).", "Together these used 66 vCPU-minutes."]}}